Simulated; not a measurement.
{"formula": "MgCd2NpO6", "space_group": "P2_1/c", "property": "Mössbauer parameters", "of": {"nucleus": "237Np"}, "method": {"name": "r²SCAN", "program": "dft", "known_error": "In our tests its isomer shifts missed 6 measured ones by 6 mm/s on average, of a range of 92."}, "notes": ["The parameters are for atoms at rest. They are calculated with harder PAW data than usual. Velocities are for the γ ray of 59.54 keV. They are calculated without the U, on the structure and in the magnetic order that r²SCAN+U gave. The coupling is eQVzz, for the ground level's tabulated quadrupole moment Q of +3886 mb (Stone, IAEA, INDC(NDS)-0833, 2021).", "The isomer shift is against NpAl₂, from the density at the nucleus by a straight line that is fitted to the measured shifts of 6 sites. So few sites, of which only one is in a metal, make the known error itself unsure. The one of Np(VI) was missed by 16 mm/s when it was left out of the fit. We haven't compared this nucleus's calculated couplings with measured ones.", "Spin–orbit coupling is left out, which can move the gradients at and beside Np. In our tests it moved some heavy elements' by next to nothing, and Bi's in Bi₂Se₃ by over half.", "The gradients are those of the magnetic state, whose order, uneven filling of the orbitals or slight distortion can give a site a gradient or an asymmetry that the structure's symmetry forbids.", "The line was fitted to shifts from −57 to +35 mm/s, so one outside that range may be further off.", "The remaining notes are on the crystal's structure and ground state.", "The ground state's moments on neptunium are the spins alone, without the orbital moments that spin–orbit coupling brings. The real moments on neptunium, and their order, may be quite different, or they may vanish.", "With spin–orbit coupling a gap in r²SCAN+U is usually too narrow, so it needn't be nearer the real one than the gap without.", "r²SCAN+U can choose the wrong magnetic order, or give one to a crystal that really has none."], "caution": "The crystal's structure or ground state is in some doubt; see the notes after the results.", "values": {"sites": {"Np": {"isomer_shift_mm_per_s": -63, "quadrupole_coupling_mm_per_s": null}}}, "structure": {"cell": {"a": 5.463, "b": 5.641, "c": 9.682, "beta": 124.31}, "sites": [["Mg", "2a", 0, 0, 0], ["Cd", "4e", 0.2597, 0.0495, 0.7498], ["Np", "2d", 0.5, 0, 0.5], ["O", "4e", 0.1386, 0.0537, 0.25], ["O", "4e", 0.2497, 0.6918, 0.0579], ["O", "4e", 0.3762, 0.1958, 0.0617]], "relaxed_in": "r²SCAN+U (U = 1 eV on Np)", "starting_structure": "a calculated one from the Alexandria database"}, "ground_state": {"method": "r²SCAN+U", "program": "dft", "energy_above_hull_meV_per_atom": 0, "magnetic_order": "ferromagnetic", "kind_of_order_is_decided_in_this_method": false}, "notes_on_the_results": {"notes": ["At Np the calculation gives a quadrupole coupling eQVzz of +32.92 mm/s, from Vzz = +16.8 at 48° to its shortest bond (to O) and η = 0.96, with Vzz in 10²¹ V/m².", "No quadrupole coupling is given as a value, since the f shell may be partly filled, and this calculation can't be relied on for which of its orbitals are filled.", "No hyperfine field is given, since at Np it usually comes mostly from the 5f electrons' orbital moment, which needs spin–orbit coupling.", "The remaining notes are on the crystal's structure and ground state.", "The magnetic order is undecided, since the lowest states are too close to rank with confidence.", "The electrons with a U may settle in several states, and this is the lowest that a search found in this cell."]}, "run_times": {"this_property": ["r²SCAN single point (20 atoms, 36 k-points, spin-polarised): 37 s on 4 vCPUs (Intel Xeon).", "r²SCAN single point (20 atoms, 150 k-points, spin-polarised): 41 s on 16 vCPUs (Intel Xeon).", "r²SCAN single point with electric field gradients (20 atoms, 150 k-points, spin-polarised, 800 eV cutoff): 68 s on 16 vCPUs (Intel Xeon).", "Together these used 32 vCPU-minutes."]}}